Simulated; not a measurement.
{"formula": "Cu2ZnGaTe4", "space_group": "I-42m", "property": "surface energy and work function", "of": {"face": "(1 0 1)", "terminations": ["Zn, with Te at 0.63 Å beneath it as cut", "Te, with Cu at 0.70 Å, Te at 1.39 Å and Ga at 2.03 Å beneath it as cut"]}, "method": {"name": "r²SCAN+rVV10 on a slab", "program": "dft", "known_error": "In our r²SCAN tests, work functions were 0.2 eV too low on average and up to 0.7 (37 faces of 16 crystals), and five elements' mean surface energies within 21% of measurement; compounds' are untested."}, "notes": ["The surface stress is rough: in our test on one face of a metal, it went from 0.8 to 1.9 N/m with the mesh and the thickness.", "The cut breaks 5.0 Cu–Te (2.54 Å) and 5.0 Zn–Te (2.62 Å) bonds per nm², for the two new faces together.", "The slab's two sides differ, so its energy and stress are their means, and any pair of numbers is in the order of the terminations.", "The slab is bare and stoichiometric. A learned potential (PET-OMat) chose its cut and starting positions, from which r²SCAN+rVV10 relaxed it, with its middle held. A reconstruction may have been missed, and no other thickness was tried.", "The values leave out spin–orbit coupling."], "caution": "Some of these results are doubtful; see the notes after them.", "values": {"mean_surface_energy_J_per_m2": 0.65, "work_function_eV": [4.46, 5.38], "mean_tensile_surface_stress_averaged_over_directions_N_per_m": 0.3, "outer_atoms_move_out_from_slab_middle_A": [{"Zn": -1.33}, {"Te": -0.09}]}, "structure": {"cell": {"a": 5.938, "c": 12.036}, "sites": [["Cu", "4d", 0, 0.5, 0.25], ["Zn", "2a", 0, 0, 0], ["Ga", "2b", 0, 0, 0.5], ["Te", "8i", 0.2497, 0.2497, 0.131]], "relaxed_in": "r²SCAN+rVV10", "starting_structure": "a calculated one from the Alexandria database", "slab": {"atoms": 24, "thickness_A": 16.0, "surface_cell": {"a": 5.94, "b": 7.34, "gamma": 113.9}}}, "ground_state": {"method": "r²SCAN+rVV10", "program": "dft", "energy_above_hull_meV_per_atom": 13, "magnetic_order": "none"}, "notes_on_the_results": {"notes": ["Relaxing forms new Cu–Zn bonds of 2.60 Å.", "It moves Zn atoms by up to 1.6 Å, so the values are of a face that has rearranged, and may no longer end as it was cut.", "Another cut of this face gives 0.61 J/m².", "Another cut of this face gives 0.61 J/m², as the mean of its two sides."]}, "run_times": {"this_property": ["The learned potential PET-OMat, first guess at the structure, which DFT may not use (8 atoms): 7 s on 4 vCPUs (AMD EPYC).", "The learned potential PET-OMat, screening and relaxations of candidate slabs, 3 runs (at most 112 atoms): from 59 s (1 face) to 4.8 min (13 faces) on 16 vCPUs (AMD EPYC), summing to 7.1 min.", "r²SCAN+rVV10 relaxation in a fixed cell, 5 runs (cell with vacuum): from 1.8 min (24 atoms, 25 k-points, 5 steps) to 3.5 min (48 atoms, 20 k-points, 11 steps) on 16 vCPUs, summing to 13 min.", "r²SCAN+rVV10 single point, 10 runs: from 18 s (8 atoms, 1,024 k-points) to 4.5 min (48 atoms, 40 k-points, cell with vacuum) on 16 vCPUs (Intel Xeon), summing to 18 min.", "Together these used 10 vCPU-hours.", "These runs were for 5 cuts of its faces together."]}}